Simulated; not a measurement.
{"material": "amorphous C₈₆H₁₄ at 2.292 g/cm³", "family": "covalent amorphous films", "design": {"base": "C", "second": "H", "second_percent": 14, "third": null, "third_percent": 0, "fourth": null, "fourth_percent": 0, "packing": 72}, "nominal_atomic_percent": {"C": 86.0, "H": 14.0}, "method": "Learned potentials (NEPs) cooled 6 melts of about 114 atoms (starting temperature 4000 K) at 140 to 560 K/ps, at the design's density. Of several coolings of each, the amorphous one of lowest energy was annealed by the learned potential PET-MAD. The amorphous ones were 4 from NEP89. r²SCAN+rVV10 then relaxed each glass's atoms at 0 K. Springs hindered gas molecules from forming while it was hot, and where there is Si they also hinder any O from bonding to C or H. The density is an input. So fast a quench leaves far more dangling bonds than a real film has, and the composition may really crystallise or unmix. VASP then calculated the cells in r²SCAN+rVV10 at one k-point, without spin. A cell counts as relaxed if no force is over 0.15 eV/Å. A learned potential proposes how the ions follow a strain or a field, and directions in which it slides are pinned. That can leave one cell's modulus a fifth too high. The moduli are Voigt's averages, an upper bound. Neighbours are counted within 0.4 Å of the sum of their covalent radii but not across four-membered rings, and their means are over the atoms other than hydrogen. The mean bond length averages each kind of bond's median, and leaves out bonds to hydrogen. The formation energy is from the elements' crystals and molecules, whose runs had their own cutoff and k-meshes, with no correction. The electrons' responses are plain r²SCAN's. The spectrum is of independent electrons on a finer mesh, with the empty bands raised by HSE06's shift. The index is at 633 nm, from ε∞ in a finite field, with that spectrum's dispersion. A defect's absorption can pull a cell's index below √ε∞.", "check_against_measurements": {"summary": "Against measurements on deposited films, at their measured densities, this method's mean error, and its root-mean-square error in a change, were: Young's modulus 15% high and 31% (9 cases, and 4 with no value); index 31% high and 76% (10 cases, and 7 with no value); dielectric constant κ 4% low and 23% (13 cases, and 1 with no value). Over amorphous materials of all sorts, they were 1% high and 2% for 50 bond lengths, and 1% high and 13% for 53 coordination numbers. The index did no better than predicting no change. No formation energy or thermal conductivity was compared.", "properties": {"Young's modulus": {"bar": "missed, with an error in a change of 31%, against a bar of 22% and 143% for predicting no change", "least_change_taken_as_resolved": "37%"}, "dielectric constant κ": {"bar": "missed, with an error in a change of 23%, against a bar of 15% and 40% for predicting no change", "least_change_taken_as_resolved": "27%"}, "mean bond length": {"bar": "missed, with an error in a change of 2.7% among films, against a bar of 2% and 22% for predicting no change", "least_change_taken_as_resolved": "4%"}, "mean coordination number": {"bar": "missed, with an error in a change of 13% (15% among films), against a bar of 10% and 69% for predicting no change", "least_change_taken_as_resolved": "17%"}}, "failed": {"refractive index": "an error in a change of 76%, against a bar of 3.5% and 18% for predicting no change"}}, "density_g_per_cm3": {"mean": 2.292, "standard_error": 0.0, "cells": 4}, "youngs_modulus_gpa": {"mean": 270.296, "standard_error": 17.966, "cells": 4}, "mean_coordination": {"mean": 3.223, "standard_error": 0.036, "cells": 4}, "mean_bond_length_angstrom": {"mean": 1.46, "standard_error": 0.016, "cells": 4}, "formation_energy_ev_per_atom": {"mean": 0.477, "standard_error": 0.009, "cells": 4}, "pressure_gpa": {"mean": 4.002, "standard_error": 2.496, "cells": 4}, "reuss_lower_bound_on_youngs_modulus_gpa": 226.699, "neighbours": {"C": {"C": {"number": 3.059, "median_distance_angstrom": 1.46}, "H": {"number": 0.164, "median_distance_angstrom": 1.085}}, "H": {"C": {"number": 1.0, "median_distance_angstrom": 1.085}}}, "notes_on_the_results": {"remarks": ["2 of the 6 melts ended with crystallites or stacked layers, and are left out.", "Cell 2 gave no response to a field. Its gap in r²SCAN is under 0.25 eV, which is too narrow for a finite field.", "Cell 3 gave no response to a field. Its gap in r²SCAN is under 0.25 eV, which is too narrow for a finite field.", "Cell 4 gave no response to a field. Its ε∞ was very uneven or far too large, as a level in the gap can make it, and is left out.", "HSE06's highest filled and lowest empty levels at Γ, which may be a defect's, lie 0.26, 0.43, 0.91 eV apart in the cells. It puts the six levels on each side of the gap 0.50 eV further apart, on average, than r²SCAN does."]}, "run_times": ["melt and quenches on learned NEPs in LAMMPS, and an anneal on PET-MAD-S 1.6, 6 runs (113 to 114 atoms): 5,713 to 8,437 s each on 4 vCPUs (AMD EPYC).", "r²SCAN+rVV10 relaxation in VASP, 4 runs (113 to 114 atoms): 211 to 474 s each on 16 vCPUs (AMD EPYC, Intel Xeon).", "r²SCAN response to a field in VASP, with no result, 2 runs: 28 to 45 s each on 16 vCPUs (AMD EPYC).", "r²SCAN+rVV10 elastic constants in VASP, 4 runs (113 to 114 atoms): 604 to 760 s each on 16 vCPUs (AMD EPYC).", "HSE06 levels in VASP, 3 runs (113 to 114 atoms): 51 to 98 s each on 16 vCPUs (AMD EPYC, Intel Xeon).", "r²SCAN optical spectrum in VASP, 3 runs (113 to 114 atoms): 278 to 309 s each on 16 vCPUs (AMD EPYC).", "r²SCAN response to a field in VASP (114 atoms): 1,253 s on 16 vCPUs (AMD EPYC).", "r²SCAN+rVV10 force constants in VASP (114 atoms): 321 s on 16 vCPUs (Intel Xeon)."]}